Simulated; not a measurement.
{"formula": "Zn2VN3", "space_group": "Cmc2_1", "property": "orbital make-up of the electronic states", "method": {"name": "r²SCAN, with Löwdin's projections of the states", "program": "our DFT code", "known_error": "In our tests on 61 crystals, our DFT code and VASP agreed within 0.05 eV on a centre and 1 point on a share nine times in ten, but another choice of orbitals often changes a share by 10 to 60% of itself, and typically moves a centre by 0.1 eV, or by 0.3 for an early metal's d and 0.7 for a metal's p."}, "notes": ["Our DFT code projects the states on free atoms' orbitals, made orthogonal by Löwdin's method, and our own script averages over energy, so counts and shares are approximate.", "A shell's centre is the mean energy of the middle 80% of its filled states, over all its element's atoms, and its marks are the means around their 10% and 90% points. Its count includes its share of the bonds, so a formally empty shell has one too.", "What a shell has below the lowest energy that is counted, as in the 2s bands of N, O and F, is left out, so its count can be short.", "In our tests against measurement (in arXiv:1505.05245 and arXiv:2007.11150), r²SCAN put the d states of Zn and Cd 1.6 to 3.2 eV too high.", "Energies are from the valence-band top, and states are counted down to −12 eV, or −17 for Zn 3d. A shell may have gaps between its marks, so its centre is a mean and needn't be a level. Weight in a distant band can pull a mark far out, and the centre too.", "The shares of the highest filled and the lowest empty state are means over any states that are degenerate with them. Those within 0.3 eV can differ, since a flatter band nearby can outweigh that state.", "The rest of the states lies in shells that aren't named, such as most elements' outer s, or in no orbital, as between the atoms. Most metals' empty p shells aren't projected on, so their neighbours' counts and shares take in part of that weight.", "The remaining notes are on the crystal's structure and ground state.", "The gap in r²SCAN is typically 20 to 30% too narrow, by our tests."], "structure": {"cell": {"a": 9.475, "b": 5.555, "c": 5.225}, "sites": [["Zn", "8b", 0.1665, 0.1642, 0], ["V", "4a", 0, 0.337, 0.4885], ["N", "4a", 0, 0.3548, 0.8453], ["N", "8b", 0.1524, 0.1803, 0.3869]], "relaxed_in": "r²SCAN", "starting_structure": "a calculated one from the Materials Project"}, "values": {"filled_shells": {"Zn 3d": {"electrons_per_atom": 9.9, "centre_eV": -5.61, "lower_mark_eV": -6.2, "upper_mark_eV": -3.7}, "V 3d": {"electrons_per_atom": 3.2, "centre_eV": -3.12, "lower_mark_eV": -5.4, "upper_mark_eV": -1.3}, "N 2p": {"electrons_per_atom": 4.4, "centre_eV": -2.87, "lower_mark_eV": -6.0, "upper_mark_eV": -0.7}}, "shares_within_0.3_eV_of_the_valence_band_top_percent": {"N 2p": 80, "Zn 3d": 11, "V 3d": 4, "the rest": 4}, "shares_within_0.3_eV_of_the_conduction_band_bottom_percent": {"V 3d": 77, "N 2p": 10, "the rest": 13}, "shares_of_the_highest_filled_state_percent": {"N 2p": 81, "Zn 3d": 11, "V 3d": 4, "the rest": 4}, "shares_of_the_lowest_empty_state_percent": {"V 3d": 81, "N 2p": 5, "the rest": 14}}, "ground_state": {"method": "r²SCAN", "program": "our DFT code", "energy_above_hull_meV_per_atom": 0, "magnetic_order": "none"}, "run_times": {"this_property": ["Our DFT code, r²SCAN single point with density of states (12 atoms, 180 k-points, 1,584-point k-mesh for the density of states): 23 s on 16 vCPUs (AMD EPYC)."]}}